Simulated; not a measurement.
{"formula": "Sr2Ir3Sn5", "space_group": "Ibam", "property": "Mössbauer parameters", "of": {"nucleus": "193Ir"}, "method": {"name": "r²SCAN", "program": "dft", "known_error": "These runs use's own PAW data, which differ from the ground state's."}, "notes": ["Spin–orbit coupling is left out, which can move the gradients at and beside Ir and Sn. In our tests it moved some heavy elements' by next to nothing, and Bi's in Bi₂Se₃ by over half."], "values": {"sites": {"Ir1": {"isomer_shift_mm_per_s": -1.15, "quadrupole_splitting_mm_per_s": -2.21, "Vzz_1e21_V_per_m2": -14.2, "asymmetry": 0.26, "Vzz_axis": "along a"}, "Ir2": {"isomer_shift_mm_per_s": -0.17, "quadrupole_splitting_mm_per_s": -1.16, "Vzz_1e21_V_per_m2": -7.11, "asymmetry": 0.62, "Vzz_axis": "at 33° to its shortest bond (to Sn)"}}, "mean_isomer_shift_mm_per_s": -0.5}, "structure": {"cell": {"a": 11.03, "b": 13.102, "c": 6.393}, "sites": [["Sr", "8j", 0.2286, 0.3563, 0], ["Ir", "4a", 0, 0, 0.25], ["Ir", "8j", 0.1057, 0.6397, 0], ["Sn", "4b", 0.5, 0, 0.25], ["Sn", "8g", 0, 0.2233, 0.25], ["Sn", "8j", 0.1672, 0.0877, 0]], "relaxed_in": "r²SCAN", "starting_structure": "a calculated one from the Alexandria database"}, "ground_state": {"method": "r²SCAN", "program": "dft", "energy_above_hull_meV_per_atom": 29, "magnetic_order": "none"}, "notes_on_the_results": {"notes": ["The parameters are for atoms at rest. Velocities are for the γ ray of 73 keV. The splitting has the sign of eQVzz, for the ground level's tabulated quadrupole moment Q of +751 mb (Stone, IAEA, INDC(NDS)-0833, 2021). A site's number counts its element's sites in the structure's order.", "By Löwdin's projections in the DFT code, Ir1's d orbitals hold 8.18 electrons, and dxy + dx²−y² − (dxz + dyz)/2 − dz² is −0.08, with z along the axis of Vzz; Ir2's d orbitals hold 8.25 electrons, and dxy + dx²−y² − (dxz + dyz)/2 − dz² is +0.08, with z along the axis of Vzz. These counts move charge from anions to cations, so they compare only between sites with like neighbours, and to about 0.03 electron. A positive imbalance makes Vzz more positive, but uneven p orbitals, which aren't counted, often outweigh it.", "The isomer shift is against Ir metal, from the density at the nucleus by a straight line that is fitted to the measured shifts of 7 sites. So few sites make the known error itself unsure, and five of them are complex ions, which we calculated in salts of our own choice."]}, "run_times": {"this_property": ["r²SCAN single point with electric field gradients (20 atoms, 500 k-points): 96 s on 16 vCPUs (Intel Xeon).", "r²SCAN single point with electric field gradients on a coarser k-mesh as a check (20 atoms, 256 k-points): 1.9 min on 4 vCPUs (Intel Xeon).", "r²SCAN single point (20 atoms, 256 k-points): 29 s on 16 vCPUs (AMD EPYC).", "Together these used 41 vCPU-minutes."]}}